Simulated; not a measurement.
{"formula": "Ba2Mg3In5", "space_group": "P-4m2", "property": "orbital make-up of the electronic states", "method": {"name": "r²SCAN, with Löwdin's projections of the states", "program": "our DFT code", "known_error": "In our tests on 61 crystals, our DFT code and VASP agreed within 0.05 eV on a centre and 1 point on a share nine times in ten, but another choice of orbitals often changes a share by 10 to 60% of itself, and typically moves a centre by 0.1 eV, or by 0.3 for an early metal's d and 0.7 for a metal's p."}, "notes": ["Our DFT code projects the states on free atoms' orbitals, made orthogonal by Löwdin's method, and our own script averages over energy, so counts and shares are approximate.", "A shell's centre is the mean energy of the middle 80% of its filled states, over all its element's atoms, and its marks are the means around their 10% and 90% points. Its count includes its share of the bonds, so a formally empty shell has one too.", "Energies are from the Fermi level, and states are counted down to −17 eV. A shell may have gaps between its marks, so its centre is a mean and needn't be a level. Weight in a distant band can pull a mark far out, and the centre too.", "Densities of states are of both spins, and are converged to about 5%, except beside narrow peaks and in dips. Those at the Fermi level are averaged over about 0.1 eV, so beside a steep edge they take in its tail.", "The rest of the states lies in shells that aren't named, such as most elements' outer s, or in no orbital, as between the atoms. Most metals' empty p shells aren't projected on, so their neighbours' counts and shares take in part of that weight.", "The empty d shell of Ba is projected on for the shares, and not for the counts.", "The d shell of Ba is wide enough to take in part of the neighbours' states, so its weight at the Fermi level can be too high.", "These states are calculated without spin–orbit coupling, which would split Ba 5p and In 5p."], "caution": "The crystal's structure or ground state is in some doubt; see the notes after the results.", "values": {"filled_shells": {"Ba 5p": {"electrons_per_atom": 6.0, "centre_eV": -13.84, "lower_mark_eV": -13.9, "upper_mark_eV": -13.7}, "In 5s": {"electrons_per_atom": 1.3, "centre_eV": -5.55, "lower_mark_eV": -7.5, "upper_mark_eV": -2.3}, "In 5p": {"electrons_per_atom": 2.9, "centre_eV": -1.9, "lower_mark_eV": -5.6, "upper_mark_eV": -0.4}}, "states_at_the_fermi_level_per_eV_per_atom": 0.39, "mean_states_per_eV_per_atom_in_ranges_from_the_fermi_level": {"−1.5 to 0 eV": 0.58, "−0.3 to 0 eV": 0.43, "0 to 0.3 eV": 0.34, "0 to 1.5 eV": 0.37}, "shares_at_the_fermi_level_percent": {"In 5p": 64, "Ba 5d": 22, "In 5s": 5, "the rest": 9}, "states_at_the_fermi_level_per_eV_per_atom_of_its_element": {"Ba 5d": 0.44, "In 5s": 0.037, "In 5p": 0.5}}, "structure": {"cell": {"a": 4.857, "c": 12.601}, "sites": [["Ba", "2g", 0, 0.5, 0.2516], ["Mg", "1a", 0, 0, 0], ["Mg", "1b", 0.5, 0.5, 0], ["Mg", "1c", 0.5, 0.5, 0.5], ["In", "1d", 0, 0, 0.5], ["In", "2g", 0, 0.5, 0.6378], ["In", "2g", 0, 0.5, 0.8667]], "relaxed_in": "r²SCAN", "starting_structure": "a calculated one, made by putting other elements into a structure from the Materials Project or the Crystallography Open Database and relaxing it with the learned potential PET-OMat"}, "ground_state": {"method": "r²SCAN", "program": "our DFT code", "energy_above_hull_meV_per_atom": 0, "magnetic_order": "none"}, "notes_on_the_results": {"notes": ["Within 1.5 eV of the Fermi level the density of states, per eV and atom and averaged over about 0.1 eV, is highest (0.77) at −0.85 eV. It stays above half of that from −1.68 to +0.08 eV, which reaches beyond those 1.5 eV. Within 1.5 eV of the Fermi level it is lowest (0.23) at +0.60 eV.", "The remaining notes are on the crystal's structure and ground state.", "Learned potentials relaxed some other structures of this formula and put them higher, and DFT didn't calculate them, so one may still be lower."]}, "run_times": {"this_property": ["Our DFT code, r²SCAN single point with density of states, 2 runs (10 atoms, 147 k-points, 1,176-point k-mesh for the density of states): 38 to 39 s each on 16 vCPUs (AMD EPYC).", "Of these, the runs added for the analysis of the shells (methods run: r²SCAN) used 10 vCPU-minutes.", "Of these, the runs added for the analysis of the Fermi level (methods run: r²SCAN) used 10 vCPU-minutes.", "A calculation may also rest on runs that weren't added for it."]}}